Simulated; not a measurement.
{"formula": "CrMnAs2", "space_group": "P-3m1", "property": "optical response and colour of a metal", "method": {"name": "r²SCAN", "program": "dft", "known_error": "In our tests on 21 metals, its reflectance near 633 nm missed the measured one by 4 percentage points in the median, but by 19 to 28 in copper, TiN and AuAl₂, and in an earlier test by 38 in VN."}, "notes": ["The spectrum is that of independent particles, without local fields or spin–orbit coupling. The free electrons' damping isn't calculated, but taken as 0.1 eV. The transitions between bands are smeared by 0.1 eV, and their lifetimes, which would smooth peaks and dips, are left out.", "A reflectance is a flat surface's at normal incidence, and the colour is that of its mirror reflection in daylight. They and ε are means over polarisations. The film is free-standing and has that mean ε, and the sunlight is AM1.5G. The sphere is far smaller than the wavelength, and a value for a range is a mean over photon energy.", "These are the figures of the magnetic order that is given, and can change much with that order. The plasma energy and colour can be far off if the moments are false.", "The lowest plasmon is taken as the first energy at which ε₁ rises through zero with an ε₂ under 2, or under 5 if that zero is sharp. The strongest peak of energy loss can lie far higher. Over 8 eV ε₁ often grazes zero, so the plasmon can be many eV wide, and another zero could have counted. Its energy hasn't been tested against measurement.", "The remaining notes are on the crystal's structure and ground state.", "r²SCAN puts the magnetic metals Cr, Fe and Co too low in energy beside many of their compounds, so one that has been made can seem unstable, most of all where that element is among its competing phases.", "r²SCAN can give a metal moments that are too large, or that the real one lacks, and can choose the wrong order."], "structure": {"cell": {"a": 3.689, "c": 5.905}, "sites": [["Cr", "1a", 0, 0, 0], ["Mn", "1b", 0, 0, 0.5], ["As", "2d", "1/3", "2/3", 0.2465]], "relaxed_in": "r²SCAN", "starting_structure": "a calculated one from the Open Quantum Materials Database"}, "values": {"unscreened_plasma_energy_of_free_electrons_eV": 4.42, "polarisation_of_plasmon_and_onset": "none, as they are those of the mean ε", "lowest_plasmon_eV": 18.71, "interband_onset_eV": null, "reflectance_percent": {"450 nm": 43, "550 nm": 45, "633 nm": 46, "650 nm": 46}, "permittivity_at_633_nm": {"ε1": 2.4, "ε2": 15}, "interband_ε2": {"0.5 eV": 33, "0.75 eV": 27, "1 eV": 22, "1.25 eV": 19, "1.5 eV": 16, "2 eV": 15, "3 eV": 11, "5 eV": 8.5}, "colour_CIELAB": {"L*": 73, "a*": 1, "b*": 3, "C*": 3}, "sunlight_absorbed_by_an_opaque_piece_percent": 48, "daylight_through_a_10_nm_film_percent": 32, "width_of_hyperbolic_range_eV": 0.0, "absorption_of_a_small_sphere_in_water_um2_per_um3": {"400 to 700 nm": 17, "700 to 1350 nm": 7.9}, "mean_interband_ε2_from_800_to_2500_nm": 22}, "ground_state": {"method": "r²SCAN", "program": "dft", "energy_above_hull_meV_per_atom": 8, "magnetic_order": "ferromagnetic"}, "notes_on_the_results": {"notes": ["The mean ε₁ first rises through zero at 1.52 eV, but with an ε₂ of 16 that is too damped to count as a plasmon. The lowest zero that is sharp, or has little loss, is the plasmon at 18.71 eV.", "The mean ε₂ of the transitions between bands is already over 1 at 0.3 eV, the lowest energy that is looked at, so no onset is given. A clear window, in which it stays under 1 just above the plasmon, is looked for only where the plasmon lies under 5 eV.", "At 633 nm, depending on the polarisation, it reflects 47% across c and 45% along c, a contrast of 2 points.", "The absorption of a small sphere of it in water has no strong, clear peak between 0.5 and 5 eV, but rises to 55 μm² per μm³ by 5 eV. The sphere's plasmon needs ε₁ near −3.5 and a small ε₂.", "From 4.16 eV to 4.96 eV, ε₁ is negative for one polarisation and positive for another, and that is the widest of several such stretches. But to count as hyperbolic it has to be larger in size than ε₂ in both, and no such range is 0.05 eV wide. Within that stretch it comes nearest at 4.38 eV, where ε is 0.56 + 9.9i across c and −0.56 + 10i along c.", "The remaining notes are on the crystal's structure and ground state.", "The crystal's relaxation began in space group P2_1/m with 8 atoms in the primitive cell, and ended within 0.03 Å of the higher symmetry of space group P-3m1.", "The crystal lies 8 meV per atom above another structure of this formula, one from OQMD in space group Pnnm."]}, "run_times": {"this_property": ["r²SCAN single point with independent-particle optics (4 atoms, 3,024 k-points, 756-point k-mesh for the optics, 66 bands, k·p interpolation between the k-points, spin-polarised): 58 s on 16 vCPUs (AMD EPYC)."]}}